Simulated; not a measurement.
{"formula": "SrAuScTe3", "space_group": "Cmcm", "property": "band gap", "method": {"name": "HSE06, without phonons or spin–orbit coupling, but for the values that name the coupling", "program": "dft", "known_error": "In our tests on 27 semiconductors to which it gave under 1 eV, HSE06 missed the measured gap by 0.2 eV on average."}, "notes": ["The change that spin–orbit coupling makes to the gap is from HSE06 made self-consistent with it.", "In our tests on 16 gaps under 4 eV, HSE06 with the coupling was 0.2 eV narrower than measured on average, and it can be 1 eV narrower in an ionic crystal.", "Coordinates of k are in the reciprocal axes of the conventional cell."], "structure": {"cell": {"a": 4.273, "b": 14.382, "c": 11.14}, "sites": [["Sr", "4c", 0, 0.2331, 0.25], ["Au", "4c", 0, 0.539, 0.25], ["Sc", "4a", 0, 0, 0], ["Te", "4c", 0, 0.9151, 0.25], ["Te", "8f", 0, 0.3606, 0.5441]], "relaxed_in": "r²SCAN+rVV10", "starting_structure": "a calculated one from the Alexandria database"}, "values": {"band_gap_eV": 0.92, "gap_type": "indirect", "valence_top_at": "Γ", "conduction_bottom_at": "zone-boundary point k = (0, 1, 0)", "least_direct_gap_eV": 1.08, "least_direct_gap_at": "Γ", "band_gap_with_spin_orbit_eV": 0.72, "least_direct_gap_with_spin_orbit_eV": 0.88}, "ground_state": {"method": "r²SCAN+rVV10", "program": "dft", "energy_above_hull_meV_per_atom": 54, "band_gap_eV": 0.52, "band_gap_with_spin_orbit_eV": 0.35, "magnetic_order": "none"}, "notes_on_the_results": {"notes": ["The coupling changes the ground state's gap by at most a third, and on average narrows its direct gaps by under a third of the least one, so the bands are taken not to be inverted by it."]}, "run_times": {"this_property": ["HSE06 single point with band energies, 3 runs (12 atoms): from 14 s (12 k-points, bands at 5 k-points) to 52 s (81 k-points, bands at 5 k-points) on 16 vCPUs (AMD EPYC), summing to 98 s.", "HSE06+SOC single point (12 atoms, 48 k-points): 2.1 min on 32 vCPUs (AMD EPYC).", "Together these used 95 vCPU-minutes."]}}